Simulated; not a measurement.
{"series": "Binding of C₂H₇NO, to give Fe(II) with n × ethanolamine, at a net charge of +2", "what_changes": "the number of ligands, n", "about": "These values are gathered from the members' own records, and the series may have further members that aren't given here. A pair of members is compared in the methods that have both. The methods disagree on it if two put it in opposite orders, each by more than any stated margin, and it's otherwise too close to tell if one is within that margin. Signs are counted likewise. A percentage is null where the mean size is within the margin. Agreement between methods doesn't show that they're right.", "quantities": [{"quantity": "log₁₀ K of binding, with 12 outer waters", "methods_and_checks": ["Single points in def2-TZVPD and SMD water, with any CCSD(T) in a local approximation (DLPNO) and near its basis limit, on B3LYP-D4's structures and vibrations of the lowest forms that a learned potential proposed, at 25 °C. Any CCSD(T) has ωB97M-V's outer waters. All methods share their arrangements, which scatter by about 6 kJ/mol a solute, so small differences between members may be chance. Against 553 binding constants that were measured, or follow from measured constants, ωB97M-V's values with 12 outer waters were 2.5 powers of ten off on average (50% of their mean size), with a mean error of +1.8. The other methods' average misses were: PBE0-D3(BJ) 3.3, r²SCAN-D4 2.9, CCSD(T) 2.5 (on 131). Between like-charged cases that differ only in the ion or the ligand, the 2741 changes were off by 67% of their measured mean size, and 92% of the 1754 of a power of ten or more had the right sign. Within one oxidation state, the 2708 changes were off by 67% of their measured mean size, and 92% of the 1736 of a power of ten or more had the right sign. The check of ωB97M-V, whose marks were 2 powers of ten, 50% and 85%, was missed."], "members": [{"member": "n = 1", "note": "[Fe(H₂O)₆]²⁺ + C₂H₇NO ⇌ [Fe(C₂H₇NO)(H₂O)₄]²⁺ + 2 H₂O.", "ωB97M-V": 5.5, "PBE0-D3(BJ)": 6.3, "r²SCAN-D4": 5.4}, {"member": "n = 2", "note": "[Fe(C₂H₇NO)(H₂O)₄]²⁺ + C₂H₇NO ⇌ [Fe(C₂H₇NO)₂(H₂O)₂]²⁺ + 2 H₂O.", "ωB97M-V": 0.9, "PBE0-D3(BJ)": 0.9, "r²SCAN-D4": 0.0}], "agreement": {"margin": 0.5, "all methods": {"on_each_member's_sign": {"agree": 1, "disagree": 0, "too_close_to_tell": 1}, "on_each_pair's_order": {"agree": 1, "disagree": 0}}, "PBE0-D3(BJ) against ωB97M-V": {"on_each_member's_sign": {"agree": 2, "disagree": 0}, "on_each_pair's_order": {"agree": 1, "disagree": 0}, "mean_difference": 0.4, "mean_absolute_difference_as_percent_of_the_mean_size": 12.5, "mean_absolute_difference_in_changes_between_members_as_percent_of_their_mean_size": 17.4}, "r²SCAN-D4 against ωB97M-V": {"on_each_member's_sign": {"agree": 1, "disagree": 0, "too_close_to_tell": 1}, "on_each_pair's_order": {"agree": 1, "disagree": 0}, "mean_difference": -0.5, "mean_absolute_difference_as_percent_of_the_mean_size": 15.6, "mean_absolute_difference_in_changes_between_members_as_percent_of_their_mean_size": 17.4}}}, {"quantity": "log₁₀ K of binding, with no outer waters", "methods_and_checks": ["Single points in def2-TZVPD and SMD water, with any CCSD(T) in a local approximation (DLPNO) and near its basis limit, on B3LYP-D4's structures and vibrations of the lowest forms that a learned potential proposed, at 25 °C. Each species' form was chosen by ωB97M-V, allowing for outer waters, and so needn't be its lowest without them, or in another method. Against 553 binding constants that were measured, or follow from measured constants, ωB97M-V's values with no outer waters were 9.3 powers of ten off on average (185% of their mean size), with a mean error of +9.3. The other methods' average misses were: PBE0-D3(BJ) 10.0, r²SCAN-D4 10.1, LC-ωPBE-D3(BJ) 10.4, CCSD(T) 9.1 (on 188). Between like-charged cases that differ only in the ion or the ligand, the 2741 changes were off by 121% of their measured mean size, and 93% of the 1754 of a power of ten or more had the right sign. Within one oxidation state, the 2708 changes were off by 120% of their measured mean size, and 93% of the 1736 of a power of ten or more had the right sign. The check of ωB97M-V, whose marks were 2 powers of ten, 50% and 85%, was missed."], "members": [{"member": "n = 1", "note": "[Fe(H₂O)₆]²⁺ + C₂H₇NO ⇌ [Fe(C₂H₇NO)(H₂O)₄]²⁺ + 2 H₂O.", "ωB97M-V": 5.7, "PBE0-D3(BJ)": 6.2, "r²SCAN-D4": 5.7, "LC-ωPBE-D3(BJ)": 7.2}, {"member": "n = 2", "note": "[Fe(C₂H₇NO)(H₂O)₄]²⁺ + C₂H₇NO ⇌ [Fe(C₂H₇NO)₂(H₂O)₂]²⁺ + 2 H₂O.", "ωB97M-V": 4.8, "PBE0-D3(BJ)": 5.2, "r²SCAN-D4": 4.6, "LC-ωPBE-D3(BJ)": 6.2}], "agreement": {"margin": 0.5, "all methods": {"on_each_member's_sign": {"agree": 2, "disagree": 0}, "on_each_pair's_order": {"agree": 1, "disagree": 0}}, "PBE0-D3(BJ) against ωB97M-V": {"on_each_member's_sign": {"agree": 2, "disagree": 0}, "on_each_pair's_order": {"agree": 1, "disagree": 0}, "mean_difference": 0.45, "mean_absolute_difference_as_percent_of_the_mean_size": 8.6, "mean_absolute_difference_in_changes_between_members_as_percent_of_their_mean_size": 11.1}, "r²SCAN-D4 against ωB97M-V": {"on_each_member's_sign": {"agree": 2, "disagree": 0}, "on_each_pair's_order": {"agree": 1, "disagree": 0}, "mean_difference": -0.1, "mean_absolute_difference_as_percent_of_the_mean_size": 1.9, "mean_absolute_difference_in_changes_between_members_as_percent_of_their_mean_size": 22.2}, "LC-ωPBE-D3(BJ) against ωB97M-V": {"on_each_member's_sign": {"agree": 2, "disagree": 0}, "on_each_pair's_order": {"agree": 1, "disagree": 0}, "mean_difference": 1.45, "mean_absolute_difference_as_percent_of_the_mean_size": 27.6, "mean_absolute_difference_in_changes_between_members_as_percent_of_their_mean_size": 11.1}}}, {"quantity": "the product's shortest bond from the centre to that ligand, in Å", "methods_and_checks": ["B3LYP-D4 in C-PCM water, with no outer waters. Each species' form was chosen by ωB97M-V, allowing for outer waters, and so needn't be its lowest without them, or in another method."], "members": [{"member": "n = 1", "note": "In [Fe(C₂H₇NO)(H₂O)₄]²⁺.", "B3LYP-D4": 2.161}, {"member": "n = 2", "note": "In [Fe(C₂H₇NO)₂(H₂O)₂]²⁺.", "B3LYP-D4": 2.168}]}]}